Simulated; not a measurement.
{"formula": "ZrIn2Sb", "space_group": "P4mm", "property": "electric field gradients and quadrupole couplings", "method": {"name": "r²SCAN", "program": "dft", "known_error": "In our tests on 74 crystals, 83 quadrupole couplings of various elements lay typically 10% from the measured ones, and within 25% four times in five, though small ones can be far off."}, "notes": ["The gradients are for atoms at rest. Vzz is the tensor's principal value of largest size. A coupling is the size of eQVzz/h, for the isotope's tabulated quadrupole moment Q (Stone, IAEA, INDC(NDS)-0833, 2021). A site's number counts its element's sites in the structure's order.", "Spin–orbit coupling is left out, which can move the gradients at and beside In and Sb. In our tests it moved some heavy elements' by next to nothing, and Bi's in Bi₂Se₃ by over half.", "At Zr, In1 and In2, a coarser mesh of k-points may change the gradient by up to a quarter, or by 0.04 × 10²¹ V/m² where it is small."], "values": {"sites": {"Zr": {"Vzz_1e21_V_per_m2": 1.11, "asymmetry": 0.0, "isotope": "91Zr", "quadrupole_coupling_size_MHz": 4.72, "highest_NQR_line_MHz": 1.42}, "In1": {"Vzz_1e21_V_per_m2": -21.4, "asymmetry": 0.0, "isotope": "115In", "quadrupole_coupling_size_MHz": 400, "highest_NQR_line_MHz": 66.6}, "In2": {"Vzz_1e21_V_per_m2": 2.9, "asymmetry": 0.0, "isotope": "115In", "quadrupole_coupling_size_MHz": 54.1, "highest_NQR_line_MHz": 9.01}, "Sb": {"Vzz_1e21_V_per_m2": 21.3, "asymmetry": 0.0, "Vzz_axis": "along c (towards a neighbouring In)", "isotope": "121Sb", "quadrupole_coupling_size_MHz": 280, "highest_NQR_line_MHz": 83.9}}}, "structure": {"cell": {"a": 3.897, "c": 6.259}, "sites": [["Zr", "1a", 0, 0, 0], ["In", "1a", 0, 0, 0.4965], ["In", "1b", 0.5, 0.5, 0.7291], ["Sb", "1b", 0.5, 0.5, 0.2079]], "relaxed_in": "r²SCAN", "starting_structure": "a calculated one from the Alexandria database"}, "ground_state": {"method": "r²SCAN", "program": "dft", "energy_above_hull_meV_per_atom": 113, "magnetic_order": "none"}, "notes_on_the_results": {"notes": ["By Löwdin's projections, Sb's p orbital along the axis of Vzz holds 1.01 electrons, and the two across it 1.20 each on average. These counts move charge from anions to cations, so they compare only between sites with like neighbours, and to about 0.03 electron. In our tests an imbalance of under 0.2 electron followed the gradient poorly."]}, "run_times": {"this_property": ["r²SCAN single point with electric field gradients (4 atoms, 10,400 k-points): 29 s on 16 vCPUs (Intel Xeon).", "r²SCAN single point with electric field gradients (4 atoms, 4,050 k-points): 58 s on 4 vCPUs (Intel Xeon).", "r²SCAN single point (4 atoms, 2,268 k-points): 45 s on 4 vCPUs (Intel Xeon).", "Together these used 15 vCPU-minutes."]}}